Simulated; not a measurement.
{"formula": "LaCr2Al20", "space_group": "Fd-3m", "property": "vacancy", "of": {"defect": "Al vacancy", "site": ["Al", "16c", 0, 0, 0], "charge": 0}, "method": {"name": "r²SCAN supercell, relaxed in a fixed cell", "program": "dft", "known_error": "In 25 pure metals the vacancy's energy was 0.3 eV from the measured one on average and up to 1.1 eV off; no alloy or metallic compound was checked, and of magnetic compounds only two oxides, whose O vacancies were 0.3 and 0.9 eV too high."}, "notes": ["It is in a ferromagnetic supercell of 92 atoms that repeats every 10.2 Å.", "An element's sites are numbered in the order in which the structure lists them.", "The remaining notes are on the crystal's structure and ground state.", "r²SCAN puts the magnetic metals Cr, Fe and Co too low in energy beside many of their compounds, so one that has been made can seem unstable, most of all where that element is among its competing phases.", "r²SCAN can give a metal moments that are too large, or that the real one lacks, and can choose the wrong order."], "caution": "Some of these results are doubtful; see the notes after them.", "structure": {"origin_choice": 2, "cell": {"a": 14.443}, "sites": [["La", "8a", 0.125, 0.125, 0.125], ["Cr", "16d", 0.5, 0.5, 0.5], ["Al", "16c", 0, 0, 0], ["Al", "48f", 0.4894, 0.125, 0.125], ["Al", "96g", 0.0579, 0.0579, 0.3277]], "relaxed_in": "r²SCAN", "starting_structure": "a measured one from the Crystallography Open Database"}, "values": {"formation_energy_with_its_atom_put_in_its_element_eV": 0.34, "the_same_with_no_atom_moved_eV": 0.36, "element_as": "fcc Al (space group Fm-3m)", "change_of_net_moment_muB": -0.5}, "ground_state": {"method": "r²SCAN", "program": "dft", "energy_above_hull_meV_per_atom": 4, "magnetic_order": "ferromagnetic"}, "notes_on_the_results": {"notes": ["Of the sites that DFT relaxed, the cheapest is Al1.", "Relaxing moves the nearest atoms: 12 Al by 0.01 Å outwards; 2 La by 0.04 Å inwards.", "A learned potential (PET-OMat) gave DFT its first guesses, and found no other low minimum by pushing the atoms around this vacancy. Also relaxed: Al3, 0.35 eV higher (its largest move is Cr's 0.13 Å); Al2, 0.49 eV higher (its largest move is Al's 0.11 Å). That comparison is only on the relaxation's coarser k-points.", "The crystal lies above a mixture that has elemental Al, so Al's chemical potential in it may be above the element's, which would raise the energy by as much."]}, "run_times": {"this_property": ["The learned potential PET-OMat, relaxations of a supercell with a vacancy (91 atoms, 3 defect positions): 50 s on 16 vCPUs (AMD EPYC).", "r²SCAN relaxation in a fixed cell, 4 runs (18 k-points, spin-polarised): from 63 s (92 atoms, 3 steps) to 2.7 min (91 atoms, 4 steps) on 16 vCPUs (Intel Xeon), summing to 8.3 min.", "r²SCAN single point, 6 runs (spin-polarised): from 28 s (46 atoms, 36 k-points) to 3.2 min (91 atoms, 96 k-points) on 16 vCPUs (Intel Xeon), summing to 9.5 min.", "Together these used 5.0 vCPU-hours.", "Its runs, timed or not, include those on the perfect crystal, but not any shared ones behind its element's energy."]}}